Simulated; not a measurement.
{"formula": "TiNBr", "space_group": "Pmmn", "property": "phonon spectrum", "method": {"name": "harmonic phonons by finite displacements in r²SCAN+rVV10", "program": "The DFT code for the forces and phonopy 4.13 for the interpolation, with our own scripts for the force constants and sums", "known_error": "In our tests of r²SCAN on insulators without moments, the highest optical frequency at Γ, without any longitudinal shift, was typically 1.3% from the measured one (91 crystals) and the entropy at 298 K 1.2% (62), with nine in ten within about 6 and 4%, but one soft polar mode was 30% too low."}, "notes": ["The force constants are from frozen waves at 9 distinct wavevectors, on a superlattice that is at least 10 Å across.", "The LO–TO splitting is from Born charges and ε∞ found by perturbation theory with r²SCAN.", "The optical frequencies at Γ are without the shift of the longitudinal modes.", "The sums over the modes are given whether or not the crystal survives to each temperature, and leave out anharmonicity and thermal expansion.", "An instability between the calculated wavevectors could be missed, as could a weak one to a uniform strain.", "The Debye temperature is that of a Debye spectrum with the same mean frequency, and can lie far from the usual one, which rests on the sound waves.", "The dispersion's lines are in the reciprocal axes of the conventional cell, and run from Γ up to the wave that doubles the primitive cell. A point with * is interpolated, which is least sure for the lowest branches, and can make a real mode imaginary. At ζ = 0 the longitudinal modes have their shift for that direction.", "Wavevectors q are in the reciprocal axes of the conventional cell."], "caution": "Some of these results are doubtful; see the notes after them.", "structure": {"origin_choice": 2, "cell": {"a": 3.354, "b": 3.913, "c": 8.333}, "sites": [["Ti", "2a", 0.25, 0.25, 0.0903], ["N", "2b", 0.25, 0.75, 0.041], ["Br", "2b", 0.25, 0.75, 0.6718]], "relaxed_in": "r²SCAN+rVV10", "starting_structure": "a measured one from the Crystallography Open Database"}, "values": {"has_imaginary_modes": false, "highest_frequency_cm-1": 811, "optical_frequencies_at_gamma_cm-1": [70, 92, 93, 116, 152, 213, 231, 266, 308, 365, 408, 446, 601, 615, 660], "highest_longitudinal_frequency_at_gamma_cm-1": 736, "frequencies_at_zone_boundary_cm-1": {"q = (0, 0, 1/2)": [25, 25, 38, 62, 85, 95, 119, 144, 212, 231, 275, 309, 366, 408, 446, 615, 631, 660], "q = (1/2, 0, 1/2)": [47, 47, 150, 150, 166, 166, 206, 206, 222, 222, 341, 341, 459, 459, 546, 546, 634, 634], "q = (1/2, 0, 0)": [47, 47, 152, 152, 165, 165, 206, 206, 222, 222, 343, 343, 458, 458, 546, 546, 633, 633], "q = (0, 1/2, 1/2)": [70, 70, 86, 86, 115, 115, 190, 190, 262, 262, 352, 352, 492, 492, 516, 516, 790, 790], "q = (1/2, 1/2, 1/2)": [70, 70, 161, 161, 167, 167, 202, 202, 260, 260, 384, 384, 462, 462, 467, 467, 802, 802], "q = (1/2, 1/2, 0)": [71, 71, 161, 161, 167, 167, 200, 200, 260, 260, 384, 384, 462, 462, 468, 468, 802, 802], "q = (0, 1/2, 0)": [77, 77, 86, 86, 111, 111, 190, 190, 261, 261, 351, 351, 493, 493, 516, 516, 789, 789]}, "dispersion_cm-1": {"(ζ, 0, 0)": {"ζ = 0": [0, 0, 0, 70, 92, 93, 152, 152, 213, 231, 266, 365, 408, 446, 601, 615, 625, 660], "ζ = 1/8*": [23, 45, 66, 68, 111, 116, 131, 176, 232, 238, 270, 347, 425, 439, 578, 619, 651, 658], "ζ = 1/4*": [52, 61, 70, 121, 141, 150, 156, 203, 228, 234, 314, 316, 433, 460, 527, 628, 642, 661], "ζ = 3/8*": [48, 53, 120, 141, 165, 170, 189, 217, 223, 227, 307, 350, 442, 482, 498, 601, 633, 641], "ζ = 1/2": [47, 47, 152, 152, 165, 165, 206, 206, 222, 222, 343, 343, 458, 458, 546, 546, 633, 633]}, "(0, ζ, 0)": {"ζ = 0": [0, 0, 0, 70, 93, 96, 116, 152, 213, 231, 266, 308, 365, 446, 601, 615, 660, 736], "ζ = 1/8*": [19, 52, 52, 74, 92, 121, 127, 159, 212, 244, 269, 328, 360, 449, 559, 610, 701, 766], "ζ = 1/4*": [45, 68, 74, 82, 91, 132, 153, 208, 210, 253, 298, 353, 383, 459, 515, 594, 744, 805], "ζ = 3/8*": [68, 75, 82, 89, 95, 124, 176, 200, 251, 257, 334, 351, 452, 479, 498, 564, 770, 808], "ζ = 1/2": [77, 77, 86, 86, 111, 111, 190, 190, 261, 261, 351, 351, 493, 493, 516, 516, 789, 789]}, "(0, 0, ζ)": {"ζ = 0": [0, 0, 0, 70, 92, 93, 116, 152, 213, 231, 274, 308, 365, 408, 446, 615, 631, 660], "ζ = 1/8*": [9, 9, 14, 69, 92, 93, 116, 151, 213, 231, 274, 308, 365, 408, 446, 615, 631, 660], "ζ = 1/4*": [16, 17, 27, 66, 89, 94, 118, 148, 212, 231, 274, 309, 365, 408, 446, 615, 631, 660], "ζ = 3/8*": [23, 23, 35, 63, 86, 95, 119, 145, 212, 231, 275, 309, 366, 408, 446, 615, 631, 660], "ζ = 1/2": [25, 25, 38, 62, 85, 95, 119, 144, 212, 231, 275, 309, 366, 408, 446, 615, 631, 660]}}, "density_of_states": {"bin_width_cm-1": 50, "percent_of_modes": [2, 14, 11, 15, 7, 8, 5, 7, 4, 10, 4, 2, 2, 2, 2, 5, 1]}, "mean_frequency_cm-1": 311, "mean_frequency_by_element_cm-1": {"Ti": 277, "N": 535, "Br": 121}, "debye_temperature_of_the_mean_frequency_K": 597, "widest_gap_cm-1": 0, "zero_point_energy_meV_per_atom": 57.8, "vibrational_free_energy_meV_per_atom": {"50 K": 57, "100 K": 55, "200 K": 42, "298 K": 20, "600 K": -83, "1000 K": -275}, "vibrational_entropy_J_per_K_mol_atoms": {"50 K": 2.7, "100 K": 7.8, "200 K": 17.1, "298 K": 24.5, "600 K": 39.9, "1000 K": 52.1}, "isochoric_heat_capacity_J_per_K_mol_atoms": {"50 K": 4.8, "100 K": 10.2, "200 K": 16.7, "298 K": 20.0, "600 K": 23.4, "1000 K": 24.4}, "isochoric_specific_heat_at_298_K_J_per_g_K": 0.424, "mean_on_site_force_constant_N_per_m": {"Ti": 262, "N": 259, "Br": 86}, "rms_displacement_along_one_axis_at_298_K_Å": {"Ti": 0.081, "N": 0.083, "Br": 0.118}, "rms_displacement_along_one_axis_at_0_K_Å": {"Ti": 0.041, "N": 0.053, "Br": 0.047}, "rms_displacement_by_axis_at_298_K_Å": {"Ti": {"a": 0.07, "b": 0.067, "c": 0.101}, "N": {"a": 0.07, "b": 0.062, "c": 0.111}, "Br": {"a": 0.086, "b": 0.153, "c": 0.103}}}, "ground_state": {"method": "r²SCAN+rVV10", "program": "dft", "energy_above_hull_meV_per_atom": 0, "magnetic_order": "none"}, "notes_on_the_results": {"notes": ["The zone's boundary is listed only where a wave doubles the cell. The softest mode there has 51% of its kinetic energy on Br, 39% on Ti and 10% on N, and moves the atoms mostly along a.", "The spectrum has no gap wider than 6 cm⁻¹.", "The displacements are rough, since they rest on long waves that slide layers, chains or molecules past one another.", "The remaining notes are on the crystal's structure and ground state.", "At its size, the gap in r²SCAN+rVV10 is typically 20 to 40% too narrow, by our tests, and can be under half the real one."]}, "run_times": {"this_property": ["r²SCAN+rVV10 single point (6 atoms, 512 k-points): 13 s on 4 vCPUs (AMD EPYC).", "r²SCAN+rVV10 single point, 36 runs: from 10 s (6 atoms, 512 k-points) to 47 s (24 atoms, 128 k-points) on 16 vCPUs (AMD EPYC), summing to 17 min.", "r²SCAN DFPT permittivity and Born charges with their ground state (6 atoms, 210 k-points, 1,666-point k-mesh for the density and further k-points of its own for the field's response): 2.7 min on 4 vCPUs (Intel Xeon 6975P-C).", "phonopy, phonon spectrum and thermal properties from given force constants (6 atoms): 2 s on 4 vCPUs (AMD EPYC).", "phonopy, phonon density of states from given force constants (6 atoms): 2 s on 4 vCPUs (AMD EPYC).", "phonopy, phonon dispersion from given force constants (6 atoms): 2 s on 4 vCPUs (AMD EPYC).", "Together these used 4.8 vCPU-hours."]}}